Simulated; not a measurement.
{"formula": "Y2IrSn2", "space_group": "C2/m", "property": "orbital make-up of the electronic states", "method": {"name": "r²SCAN, with Löwdin's projections of the states", "program": "our DFT code", "known_error": "In our tests on 61 crystals, our DFT code and VASP agreed within 0.05 eV on a centre and 1 point on a share nine times in ten, but another choice of orbitals often changes a share by 10 to 60% of itself, and typically moves a centre by 0.1 eV, or by 0.3 for an early metal's d and 0.7 for a metal's p."}, "notes": ["Our DFT code projects the states on free atoms' orbitals, made orthogonal by Löwdin's method, and our own script averages over energy, so counts and shares are approximate.", "A shell's centre is the mean energy of the middle 80% of its filled states, over all its element's atoms, and its marks are the means around their 10% and 90% points. Its count includes its share of the bonds, so a formally empty shell has one too.", "Energies are from the Fermi level, and states are counted down to −12 eV, or −17 for Y 4d, Sn 5s and Sn 5p. A shell may have gaps between its marks, so its centre is a mean and needn't be a level. Weight in a distant band can pull a mark far out, and the centre too.", "Densities of states are of both spins, and are converged to about 5%, except beside narrow peaks and in dips. Those at the Fermi level are averaged over about 0.1 eV, so beside a steep edge they take in its tail.", "The rest of the states lies in shells that aren't named, such as most elements' outer s, or in no orbital, as between the atoms. Most metals' empty p shells aren't projected on, so their neighbours' counts and shares take in part of that weight.", "The d shell of Y is wide enough to take in part of the neighbours' states, so its weight in the filled states and at the Fermi level can be too high.", "These states are calculated without spin–orbit coupling, which would split Ir 5d and Sn 5p."], "structure": {"cell": {"a": 10.922, "b": 4.481, "c": 10.962, "beta": 115.99}, "sites": [["Y", "4i", 0.0009, 0, 0.1704], ["Y", "4i", 0.1875, 0, 0.6291], ["Ir", "4i", 0.2765, 0, 0.1741], ["Sn", "4i", 0.3436, 0, 0.9523], ["Sn", "4i", 0.4712, 0, 0.6167]], "relaxed_in": "r²SCAN", "starting_structure": "a calculated one from the Open Quantum Materials Database"}, "values": {"filled_shells": {"Y 4d": {"electrons_per_atom": 2.0, "centre_eV": -2.23, "lower_mark_eV": -6.4, "upper_mark_eV": -0.4}, "Ir 5d": {"electrons_per_atom": 8.1, "centre_eV": -2.57, "lower_mark_eV": -4.0, "upper_mark_eV": -1.2}, "Sn 5s": {"electrons_per_atom": 1.3, "centre_eV": -7.89, "lower_mark_eV": -9.4, "upper_mark_eV": -4.0}, "Sn 5p": {"electrons_per_atom": 2.9, "centre_eV": -2.83, "lower_mark_eV": -5.5, "upper_mark_eV": -0.8}}, "states_at_the_fermi_level_per_eV_per_atom": 0.44, "mean_states_per_eV_per_atom_in_ranges_from_the_fermi_level": {"−1.5 to 0 eV": 0.62, "−0.3 to 0 eV": 0.53, "0 to 0.3 eV": 0.34, "0 to 1.5 eV": 0.47}, "shares_at_the_fermi_level_percent": {"Y 4d": 50, "Sn 5p": 23, "Ir 5d": 16, "Sn 5s": 2, "the rest": 9}, "states_at_the_fermi_level_per_eV_per_atom_of_its_element": {"Y 4d": 0.54, "Ir 5d": 0.35, "Sn 5s": 0.02, "Sn 5p": 0.25}}, "ground_state": {"method": "r²SCAN", "program": "our DFT code", "energy_above_hull_meV_per_atom": 0, "magnetic_order": "none"}, "notes_on_the_results": {"notes": ["Within 1.5 eV of the Fermi level the density of states, per eV and atom and averaged over about 0.1 eV, is highest (0.87) at the lower end of that range. Within 1.5 eV of the Fermi level it is lowest (0.32) at +0.20 eV."]}, "run_times": {"this_property": ["Our DFT code, r²SCAN single point with density of states (10 atoms, 9×9×9 k-mesh, 16×16×16 k-mesh for the density of states): 1.9 min on 16 vCPUs (AMD EPYC)."]}}